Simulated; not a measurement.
{"formula": "Y6RuIn3", "space_group": "P2_1/m", "property": "magnetic ground state among collinear orders", "method": {"name": "r²SCAN", "program": "dft", "known_error": "On metals with no moment on V to Ni or in an f shell in our tests, it told rightly whether a magnet has a net moment or is an antiferromagnet in 4 of 7, gave moments to 7 of 18 that have no magnetic order, and made weak magnets' moments several times too large. Its competing phases and elements may have used any of our builds. Put on one zero, their energies agreed within 0.13 meV per atom in nine of ten, but about one magnetic run in fifty ended in another state."}, "notes": ["The moments are spins alone, and a site's is that within a sphere whose radius is about 0.4 of its atom's shortest bond.", "A label such as Y1 counts that element's sites, in the structure's order."], "caution": "Some of these results are doubtful; see the notes after them.", "values": {"magnetic_order": "antiferromagnetic", "kind_of_order_is_decided_in_this_method": false, "net_moment_μB_per_formula_unit": 0.0, "site_moments_μB": {"Y1": [0.19, -0.19], "Y3": [0.27, -0.27], "Y4": [0.1, -0.1], "Y5": [0.03, -0.03], "Y6": [0.06, -0.06], "In2": [0.05, -0.05]}, "list_of_orders": [{"order": "the ground state's order (spins opposed in all of the Y1–Y3 pairs at 8.68 Å)", "energy_meV_per_magnetic_atom": -2.5}, {"order": "parallel spins", "energy_meV_per_magnetic_atom": 0}, {"order": "another order (0.3 μB on only half of the Y)", "energy_meV_per_magnetic_atom": 2.4}, {"order": "another order (0.2 μB on only half of the Y)", "energy_meV_per_magnetic_atom": 3.9}]}, "structure": {"cell": {"a": 9.192, "b": 5.31, "c": 11.37, "beta": 108.02}, "sites": [["Y", "2e", 0.0402, 0.25, 0.4152], ["Y", "2e", 0.2809, 0.25, 0.0006], ["Y", "2e", 0.3744, 0.25, 0.342], ["Y", "2e", 0.3937, 0.25, 0.6491], ["Y", "2e", 0.6495, 0.25, 0.1699], ["Y", "2e", 0.8113, 0.25, 0.8355], ["Ru", "2e", 0.5392, 0.25, 0.9064], ["In", "2e", 0.0925, 0.25, 0.7166], ["In", "2e", 0.7238, 0.25, 0.5252], ["In", "2e", 0.9899, 0.25, 0.1213]], "relaxed_in": "r²SCAN", "starting_structure": "a calculated one from the Alexandria database"}, "ground_state": {"method": "r²SCAN", "program": "dft", "energy_above_hull_meV_per_atom": 73}, "notes_on_the_results": {"notes": ["By their coarse meshes of k-points, the list's energies can be several meV off.", "The magnetic order is undecided, since the lowest states are too close to rank with confidence. One of them has a net moment of 1.1 μB per formula unit, and the values are for another. Spins are parallel out to 8.49 Å, and opposed in all of the Y1–Y3 pairs at 8.68 Å and in none of the Y3–Y3 pairs at 8.75 Å. DFT often gives a metal weak moments that the real one lacks, so this one's may not be real.", "This is the lowest state found from 23 collinear starts. The list's distances and energies, per magnetic atom, are from rougher runs with fewer k-points, on the structure relaxed from parallel spins. With the full k-points, and relaxed only where that promised a gain, this state lies 2.5 meV per magnetic atom below parallel spins. Relaxing this order promised next to no gain, so its structure is the one to which the parallel start relaxed. The list leaves out the state without moments, which lies at +12.1. The atoms that count as magnetic here are 1/3 of the Y."]}}